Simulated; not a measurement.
{"property": "XPS core-level shifts at a defect", "host": "monoclinic ZrO₂", "formula": "ZrO2", "space_group": "P2_1/c", "defect": "Ti on a site of Zr next to a vacancy of O", "symbol": "Ti_Zr–v_O(+2)", "charge": 2, "series": ["Core-level shifts of Ti in monoclinic ZrO₂", "Core-level shifts of the host's atoms around a guest on a site of Zr next to a vacancy of O in monoclinic ZrO₂"], "method": "Every value is calculated by DFT, and not measured, in the plane-wave PAW program VASP 6.6.1. The cell has 144 sites, on a lattice from r²SCAN in our DFT code, with one mean-value k-point, a cutoff of 410 eV and the PAW files O, Ti_sv and Zr_sv. The start is the lowest state of this charge in an earlier search of many sites, shapes and spins, in r²SCAN and HSE06. Its relaxation is in the meta-GGA r²SCAN, as a closed shell. That state's bonds, charges and core levels are used to choose at most three atoms, within 5.5 Å of the defect. On that structure, r²SCAN, the screened hybrid HSE06 and the GGA PBEsol give each one's binding energy as the difference of two total energies (ΔSCF), without and with a whole core hole. Its electron leaves the cell, the valence electrons relax, and the atoms and the other core electrons are held. The hole has no spin, and there is no spin–orbit coupling. Such an energy holds a constant of the PAW file, so only its shift is given, from a reference in the same supercell. Our own code aligns each cell with the perfect one by its far atoms' core levels, and takes out the potential of a charged defect's images, as Kumagai and Oba's point charges (Phys. Rev. B 89, 195205) in the crystal's calculated static permittivity. Bader charges are from critic2, with the smooth valence density summed in the whole density's basins, so they can differ from all-electron ones. The warm-ups start from neutral atoms' density, which in a charged cell draws a harmless warning from VASP's mixer (BRMIX).", "definitions": "A positive shift is to a higher binding energy. It's that between two peaks of one sample, with one Fermi level, in the limit of few defects. A defect that moves the Fermi level also moves all the peaks together, which isn't counted. A charged defect's own potential is counted, with no screening by free carriers or by a nearby defect of the other sign. The initial-state part is from the Kohn–Sham core level in the ground state, and the screening part is the rest, which is negative where the electrons screen the hole better than at the reference. The final state is the one that an SCF with a closed shell reached, and there are no satellites, widths or intensities. Few atoms lie beside a dilute defect, so a shift doesn't show that its peak could be seen. A small v is a vacancy.", "lab_check": "This method missed its lab check, whose mark was a mean miss of 25%. On 36 shifts of a host's atom with one or two known bonds changed, r²SCAN's mean miss was 0.63 eV, or 56% of the measured shifts' mean size (59% in HSE06 and 52% in PBEsol). Of the 34 that were measured at 0.3 eV or more, it gave 33 the right sign and 1 almost no shift, but it gave the smaller shift of Si–H in silicon the wrong sign. All are lines of O, C, Si, Ge or As, so no metal's line was checked, and none was measured at a lone defect in a bulk crystal. They are of the same bond at a surface, at an interface or in a film, where its strain, screening and charge differ. Our shift was too large in 13 of the 14 where our defect was charged (mostly O–H), and too small in 15 of the 22 where it was neutral. On 6 shifts between two forms of a guest, mostly in heavily doped or implanted samples, r²SCAN's mean miss was 2.55 eV (89%), with every sign right. Most of that miss is from two shifts in SiO₂ between forms of opposite charge, which it made about 2.5 times too large.", "known_error": "In our tests in r²SCAN, a cell about twice as large moved 35 shifts at 16 charged defects by a mean 0.02 eV (1.5% of their mean size) and at most 0.08, and 12 shifts at 6 neutral ones by a mean 0.04 eV (6%) and at most 0.15, at a deep defect in silicon. A cutoff of 600 eV with harder PAW files for the light elements moved 20 shifts by a mean 0.01 eV (0.7%). Like atoms' core levels in the perfect cells differ by up to 0.04 eV, and mostly by under 0.01, so a shift of under 0.1 eV means little. Searching 61 defects again, with three times the random moves, found a lower state at 7 of their 183 stable charges (4%).", "lines": [{"line": "Ti 2p", "atom": "Ti1", "which": "the defect's own Ti", "neighbours_in_r²SCAN": "6 O at 1.89 to 2.27 Å", "Bader_charge_in_r²SCAN_e": 2.27, "against": "the line of Ti_Zr(0) in the same crystal", "shift_eV": {"r²SCAN": 0.33, "HSE06": 0.33, "PBEsol": 0.34}, "agreement_between_methods": "The three methods agree on the sign. They span 0.01 eV, or 3% of their mean size.", "parts_in_r²SCAN_eV": {"initial_state": 0.25, "screening": 0.08}, "alignment_and_images_included_in_r²SCAN_eV": 0.28, "reference_sites_in_r²SCAN": [{"neighbours": "7 O at 1.88 to 2.33 Å", "Bader_charge_e": 2.31}]}, {"line": "O 1s", "atom": "O3", "which": "the O whose bonds the defect changes most, or one of several such, which is on or near a site of its own, 1.9 Å from the nearest part of the defect", "neighbours_in_r²SCAN": "1 Ti at 1.91 Å and 3 Zr at 2.17 to 2.33 Å", "Bader_charge_in_r²SCAN_e": -1.27, "against": "the line of O on the same kind of site in the perfect crystal", "shift_eV": {"r²SCAN": 0.65, "HSE06": 0.68, "PBEsol": 0.62}, "shift_from_the_mean_line_of_all_its_sites_eV": {"r²SCAN": 0.87, "HSE06": 0.93, "PBEsol": 0.84}, "agreement_between_methods": "The three methods agree on the sign. They span 0.06 eV, or 9% of their mean size.", "parts_in_r²SCAN_eV": {"initial_state": 0.78, "screening": -0.13}, "alignment_and_images_included_in_r²SCAN_eV": 0.21, "reference_sites_in_r²SCAN": [{"is_this_atom's": true, "share": 0.5, "neighbours": "4 Zr at 2.15 to 2.27 Å", "Bader_charge_e": -1.36, "shift_from_the_mean_eV": 0.22}, {"share": 0.5, "neighbours": "3 Zr at 2.05 to 2.16 Å", "Bader_charge_e": -1.3, "shift_from_the_mean_eV": -0.22}]}, {"line": "Zr 3d", "atom": "Zr10", "which": "the Zr whose bonds the defect changes most, or one of several such, which is on or near a site of its own, 2.3 Å from the nearest part of the defect", "neighbours_in_r²SCAN": "6 O at 2.04 to 2.23 Å", "Bader_charge_in_r²SCAN_e": 2.64, "against": "the line of Zr in the perfect crystal", "shift_eV": {"r²SCAN": 0.44, "HSE06": 0.49, "PBEsol": 0.44}, "agreement_between_methods": "The three methods agree on the sign. They span 0.05 eV, or 11% of their mean size.", "parts_in_r²SCAN_eV": {"initial_state": 0.44, "screening": 0.0}, "alignment_and_images_included_in_r²SCAN_eV": 0.21, "reference_sites_in_r²SCAN": [{"neighbours": "7 O at 2.05 to 2.27 Å", "Bader_charge_e": 2.66}]}], "structure_in_r²SCAN": {"shape": "One Ti lies 0.31 Å from a 7-fold site of Zr, with 6 O at 1.89 to 2.27 Å. A 3-fold site of O is empty, 2.38 Å from the Ti. The empty site of O is of kind 2 of 2, which has 3 Zr at 2.05 to 2.16 Å in the perfect crystal.", "largest_force_eV_per_Å": 0.04, "triplet_above_the_closed_shell_at_this_structure_and_k_point_eV": 3.41, "nearest_and_most_shifted_atoms": {"columns": "atom, x, y and z (Å from the defect's middle), Bader charge (e), and initial-state shift (eV; O 1s, Ti 2p and Zr 3d) from its own site in the perfect crystal, or for one of the defect's own atoms from its reference", "rows": ["Ti1 0.989 -0.634 0.179 +2.27 +0.25", "O2 -0.393 -1.742 0.838 -1.23 +0.76", "O3 2.317 -1.588 -0.810 -1.27 +0.78", "O4 1.370 0.872 1.417 -1.31 +0.52", "O5 0.004 -0.999 -1.562 -1.28 +0.69", "O6 1.939 -1.561 1.728 -1.30 +0.56", "O7 -2.950 1.070 -0.993 -1.38 +0.80", "O8 1.814 1.052 -1.100 -1.33 +0.25", "Zr9 -2.296 2.315 0.630 +2.63 +0.43", "Zr10 -1.732 -0.128 -2.213 +2.64 +0.44", "O11 -1.352 1.336 2.245 -1.31 +0.51", "O12 -0.447 3.143 0.732 -1.31 +0.47", "O13 -0.555 1.450 -2.766 -1.31 +0.34", "O14 -2.789 -1.578 -0.894 -1.36 +0.35", "Zr15 3.027 -3.129 0.544 +2.66 +0.15", "Zr16 0.323 -2.609 2.744 +2.67 +0.29", "Zr17 1.147 -2.611 -2.486 +2.67 +0.57", "Zr18 -3.966 2.603 -2.522 +2.67 +0.53", "O19 -3.284 3.714 1.764 -1.34 +0.67"]}, "references": {"Ti_Zr(0)": "One Ti lies on a 7-fold site of Zr, with 7 O at 1.88 to 2.33 Å."}, "primitive_cell_Å": ["5.1534 0.0000 -0.0098", "0.0000 5.2249 0.0000", "-0.8617 0.0000 5.2606"], "supercell_matrix": [[-1, -2, -1], [1, -2, 1], [-2, 1, 1]], "nearest_image_Å": 12.5}, "run_times": ["r²SCAN relaxation in VASP, with core levels and a triplet's single point, 2 runs (143 to 144 atoms): 872 to 1,059 s each on 16 vCPUs (AMD EPYC, Intel Xeon).", "r²SCAN relaxation of the perfect cell in VASP, with core levels and Bader charges (144 atoms): 405 s on 16 vCPUs (AMD EPYC).", "r²SCAN single point in VASP, and its Bader charges in critic2, 3 runs (143 to 144 atoms): 231 to 312 s each on 16 vCPUs (AMD EPYC, Intel Xeon).", "r²SCAN single points without a core hole and with each, in VASP, from a semilocal warm-up, 4 runs (143 to 144 atoms): 577 to 1,660 s each on 16 vCPUs (AMD EPYC, Intel Xeon).", "HSE06 single point without a core hole, in VASP, from a semilocal warm-up, 3 runs (143 to 144 atoms): 667 to 1,351 s each on 16 vCPUs (AMD EPYC, Intel Xeon).", "HSE06 single point with a core hole, in VASP, from a semilocal warm-up, 7 runs (143 to 144 atoms): 668 to 8,435 s each on 16 vCPUs (AMD EPYC, Intel Xeon).", "PBEsol single points without a core hole and with each, in VASP, from a semilocal warm-up, 4 runs (143 to 144 atoms): 239 to 1,187 s each on 16 vCPUs (AMD EPYC, Intel Xeon).", "PBEsol single point without a core hole, in VASP, from a semilocal warm-up (144 atoms): 140 s on 16 vCPUs (AMD EPYC)."]}